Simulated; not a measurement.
{"formula": "Ti8S3", "space_group": "C2/m", "property": "magnetic ground state among collinear orders", "method": {"name": "r²SCAN", "program": "dft", "known_error": "On metals with no moment on V to Ni or in an f shell in our tests, it told rightly whether a magnet has a net moment or is an antiferromagnet in 4 of 7, gave moments to 7 of 18 that have no magnetic order, and made weak magnets' moments several times too large."}, "notes": ["The moments are spins alone, and a site's is that within a sphere whose radius is about 0.4 of its atom's shortest bond.", "A label such as Ti1 counts that element's sites, in the structure's order.", "The polarisation is averaged over about 0.1 eV.", "r²SCAN can give a metal moments that are too large, or that the real one lacks, and can choose the wrong order."], "caution": "Some of these results are doubtful; see the notes after them.", "values": {"magnetic_order": "ferrimagnetic", "kind_of_order_is_decided_in_this_method": false, "net_moment_μB_per_formula_unit": 0.07, "magnetisation_T": 0.005, "site_moments_μB": {"Ti1": -0.04, "Ti2": 0.05, "Ti3": -0.08, "Ti4": 0.07, "Ti6": 0.59, "Ti7": -0.5, "Ti8": -0.08, "Ti9": -0.09, "Ti11": 0.07, "Ti12": 0.05, "Ti13": 0.16, "Ti14": -0.03, "Ti15": 0.04, "Ti16": -0.13}, "spin_polarisation_at_fermi_level_percent": 3, "list_of_orders": [{"order": "the ground state's order", "energy_meV_per_magnetic_atom": -3.5}, {"order": "spins opposed in none of the Ti7–Ti7 pairs at 2.66 Å, all of the Ti13–Ti16 pairs at 3.12 Å and all of the Ti13–Ti13 pairs at 7.06 Å", "energy_meV_per_magnetic_atom": -2.1}, {"order": "spins opposed in none of the Ti7–Ti7 pairs at 2.66 Å, all of the Ti2–Ti2 pairs at 3.19 Å and all of the Ti13–Ti13 pairs at 7.06 Å", "energy_meV_per_magnetic_atom": -1.5}, {"order": "parallel spins (0.5 μB on only 2/9 of the Ti)", "energy_meV_per_magnetic_atom": 0}, {"order": "spins opposed in half of the Ti7–Ti7 pairs at 2.66 Å, all of the Ti13–Ti16 pairs at 3.12 Å, half of the Ti14–Ti6 pairs at 4.73 Å, all of the Ti3–Ti5 pairs at 4.73 Å, half of the Ti14–Ti5 pairs at 4.76 Å and all of the Ti13–Ti13 pairs at 7.06 Å (0.2 to 0.6 μB on only 8/9 of the Ti)", "energy_meV_per_magnetic_atom": 6.1}]}, "structure": {"cell": {"a": 24.968, "b": 3.317, "c": 19.182, "beta": 122.84}, "sites": [["Ti", "4i", 0.0092, 0, 0.4119], ["Ti", "4i", 0.0111, 0, 0.9256], ["Ti", "4i", 0.0602, 0, 0.7807], ["Ti", "4i", 0.1527, 0, 0.7017], ["Ti", "4i", 0.1632, 0, 0.3445], ["Ti", "4i", 0.2001, 0, 0.9684], ["Ti", "4i", 0.2345, 0, 0.5405], ["Ti", "4i", 0.2821, 0, 0.8929], ["Ti", "4i", 0.2957, 0, 0.3726], ["Ti", "4i", 0.3042, 0, 0.75], ["Ti", "4i", 0.3291, 0, 0.1618], ["Ti", "4i", 0.3781, 0, 0.5689], ["Ti", "4i", 0.4051, 0, 0.0851], ["Ti", "4i", 0.4213, 0, 0.9288], ["Ti", "4i", 0.4315, 0, 0.4444], ["Ti", "4i", 0.4496, 0, 0.7777], ["S", "4i", 0.0541, 0, 0.3231], ["S", "4i", 0.107, 0, 0.1847], ["S", "4i", 0.1289, 0, 0.5324], ["S", "4i", 0.1302, 0, 0.0284], ["S", "4i", 0.257, 0, 0.2206], ["S", "4i", 0.4277, 0, 0.3092]], "relaxed_in": "r²SCAN", "starting_structure": "a measured one from the Crystallography Open Database"}, "ground_state": {"method": "r²SCAN", "program": "dft", "energy_above_hull_meV_per_atom": 10}, "notes_on_the_results": {"notes": ["By their coarse meshes of k-points, the list's energies can be several meV off.", "The magnetic order is undecided, since the lowest states are too close to rank with confidence. One of them has a net moment of 0.7 μB per formula unit, and the values are for another. Spins are parallel out to 8.55 Å, and opposed in all of the Ti6–Ti7 pairs at 8.70 Å and in all at 8.80 Å. That leaves out the Ti atoms with smaller moments.", "This is the lowest state found from 23 collinear starts. The list's distances and energies, per magnetic atom, are from rougher runs with fewer k-points, on the structure relaxed from parallel spins. With the full k-points, and relaxed only where that promised a gain, this state lies 2.8 meV per magnetic atom below parallel spins. Relaxing this order promised next to no gain, so its structure is the one to which the parallel start relaxed. The list leaves out further states, from +10.3 up. The atoms that count as magnetic here are 1/8 of the Ti."]}}